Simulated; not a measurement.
{"formula": "Zr2Fe5B4", "space_group": "Fmmm", "property": "orbital make-up of the electronic states", "method": {"name": "r²SCAN, with Löwdin's projections of the states", "program": "our DFT code", "known_error": "In our tests on 61 crystals, our DFT code and VASP agreed within 0.05 eV on a centre and 1 point on a share nine times in ten, but another choice of orbitals often changes a share by 10 to 60% of itself, and typically moves a centre by 0.1 eV, or by 0.3 for an early metal's d and 0.7 for a metal's p."}, "notes": ["Our DFT code projects the states on free atoms' orbitals, made orthogonal by Löwdin's method, and our own script averages over energy, so counts and shares are approximate.", "A shell's centre is the mean energy of the middle 80% of its filled states, over all its element's atoms, and its marks are the means around their 10% and 90% points. Its count includes its share of the bonds, so a formally empty shell has one too.", "Energies are from the Fermi level, and states are counted down to −12 eV, or −17 for Zr 4d and B 2p. A shell may have gaps between its marks, so its centre is a mean and needn't be a level. Weight in a distant band can pull a mark far out, and the centre too.", "Densities of states are of both spins, and are converged to about 5%, except beside narrow peaks and in dips. Those at the Fermi level are averaged over about 0.1 eV, so beside a steep edge they take in its tail.", "The rest of the states lies in shells that aren't named, such as most elements' outer s, or in no orbital, as between the atoms. Most metals' empty p shells aren't projected on, so their neighbours' counts and shares take in part of that weight.", "The remaining notes are on the crystal's structure and ground state.", "r²SCAN puts the magnetic metals Cr, Fe and Co too low in energy beside many of their compounds, so one that has been made can seem unstable, most of all where that element is among its competing phases.", "r²SCAN can give a metal moments that are too large, or that the real one lacks, and can choose the wrong order."], "values": {"filled_shells": {"Zr 4d": {"electrons_per_atom": 3.0, "centre_eV": -2.7, "lower_mark_eV": -6.9, "upper_mark_eV": -0.5}, "Fe 3d": {"electrons_per_atom": 6.8, "centre_eV": -2.7, "lower_mark_eV": -5.0, "upper_mark_eV": -0.8}, "B 2p": {"electrons_per_atom": 2.7, "centre_eV": -3.8, "lower_mark_eV": -6.3, "upper_mark_eV": -1.5}}, "states_at_the_fermi_level_per_eV_per_atom": 0.44, "mean_states_per_eV_per_atom_in_ranges_from_the_fermi_level": {"−1.5 to 0 eV": 0.7, "−0.3 to 0 eV": 0.41, "0 to 0.3 eV": 0.57, "0 to 1.5 eV": 0.66}, "shares_at_the_fermi_level_percent": {"Fe 3d": 62, "Zr 4d": 25, "B 2p": 7, "the rest": 6}, "states_at_the_fermi_level_per_eV_per_atom_of_its_element": {"Zr 4d": 0.6, "Fe 3d": 0.61, "B 2p": 0.086}}, "structure": {"cell": {"a": 4.877, "b": 9.182, "c": 10.817}, "sites": [["Zr", "8i", 0, 0, 0.3502], ["Fe", "4a", 0, 0, 0], ["Fe", "8e", 0.25, 0.25, 0], ["Fe", "8f", 0.25, 0.25, 0.25], ["B", "16m", 0, 0.1406, 0.1416]], "relaxed_in": "r²SCAN", "starting_structure": "a calculated one from the Alexandria database"}, "ground_state": {"method": "r²SCAN", "program": "our DFT code", "energy_above_hull_meV_per_atom": 248, "magnetic_order": "ferrimagnetic"}, "notes_on_the_results": {"notes": ["Within 1.5 eV of the Fermi level the density of states, per eV and atom and averaged over about 0.1 eV, is highest (0.99) at −1.15 eV. Within 1.5 eV of the Fermi level it is lowest (0.40) at −0.15 eV."]}, "run_times": {"this_property": ["Our DFT code, r²SCAN single point with density of states (11 atoms, 9×9×9 k-mesh, 16×16×16 k-mesh for the density of states, spin-polarised): 2.4 min on 16 vCPUs (Intel Xeon)."]}}